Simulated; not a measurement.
{"formula": "CuGaHfSe3", "space_group": "Cmcm", "property": "electric field gradients and quadrupole couplings", "method": {"name": "r²SCAN", "program": "dft", "known_error": "In our tests on 74 crystals, 83 quadrupole couplings of various elements lay typically 10% from the measured ones, and within 25% four times in five, though small ones can be far off."}, "notes": ["The gradients are for atoms at rest. Vzz is the tensor's principal value of largest size. A coupling is the size of eQVzz/h, for the isotope's tabulated quadrupole moment Q (Stone, IAEA, INDC(NDS)-0833, 2021). A site's number counts its element's sites in the structure's order.", "Spin–orbit coupling is left out, which can move the gradients at and beside Hf. In our tests it moved some heavy elements' by next to nothing, and Bi's in Bi₂Se₃ by over half.", "The remaining notes are on the crystal's structure and ground state.", "r²SCAN puts Cu's and Ag's filled d levels too high, so such a compound's gap is typically 0.6 to 1.1 eV too narrow, and can close."], "structure": {"cell": {"a": 3.813, "b": 13.727, "c": 10.059}, "sites": [["Ga", "4c", 0, 0.2505, 0.25], ["Cu", "4c", 0, 0.5354, 0.25], ["Hf", "4a", 0, 0, 0], ["Se", "4c", 0, 0.9245, 0.25], ["Se", "8f", 0, 0.3669, 0.5531]], "relaxed_in": "r²SCAN", "starting_structure": "a guess, made by putting other elements into a known structure and scaling its cell"}, "values": {"sites": {"Ga": {"Vzz_1e21_V_per_m2": 1.28, "asymmetry": 0.05, "isotope": "69Ga", "quadrupole_coupling_size_MHz": 5.28, "highest_NQR_line_MHz": 2.64}, "Cu": {"Vzz_1e21_V_per_m2": -0.65, "asymmetry": 0.23, "Vzz_axis": "along b", "isotope": "63Cu", "quadrupole_coupling_size_MHz": 3.48, "highest_NQR_line_MHz": 1.76}, "Hf": {"Vzz_1e21_V_per_m2": 7.98, "asymmetry": 0.59, "isotope": "177Hf", "quadrupole_coupling_size_MHz": 650, "highest_NQR_line_MHz": 134}, "Se1": {"Vzz_1e21_V_per_m2": -3.76, "asymmetry": 0.56}, "Se2": {"Vzz_1e21_V_per_m2": 5.79, "asymmetry": 0.07}}}, "ground_state": {"method": "r²SCAN", "program": "dft", "energy_above_hull_meV_per_atom": 157, "magnetic_order": "none"}, "notes_on_the_results": {"notes": ["By Löwdin's projections, Cu's d orbitals hold 9.75 electrons, and dxy + dx²−y² − (dxz + dyz)/2 − dz² is −0.01, with z along the axis of Vzz. These counts move charge from anions to cations, so they compare only between sites with like neighbours, and to about 0.03 electron. A positive imbalance makes Vzz more positive, but uneven p orbitals, which aren't counted, often outweigh it."]}, "run_times": {"this_property": ["r²SCAN single point with electric field gradients (12 atoms, 160 k-points): 34 s on 4 vCPUs (AMD EPYC).", "r²SCAN single point (12 atoms, 160 k-points): 43 s on 4 vCPUs (AMD EPYC).", "Together these used 5.1 vCPU-minutes."]}}